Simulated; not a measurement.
{"formula": "AuIrF6", "space_group": "P-1", "property": "relaxed structure and formation energy", "method": {"name": "r²SCAN+rVV10", "program": "Our DFT code, and our DFT code for spin–orbit coupling, in r²SCAN's locally collinear form", "known_error": "On layered crystals in our tests, it missed measured formation enthalpies by 0.08 eV per atom and volumes by 1.9% on average; but in 131 F-rich crystals, r²SCAN+rVV10, mostly without a U, made every volume smaller than the measured one, by 6% on average. Its competing phases and elements may have used any of our builds. Put on one zero, their energies agreed within 0.13 meV per atom in nine of ten, but about one magnetic run in fifty ended in another state."}, "notes": ["The values with spin–orbit coupling rest on a further run, with no atom moved and the spins started along c. All the others leave it out. In our tests on six compounds, our DFT code and VASP differed by 0.01 eV per atom on average in the coupling's effect on the formation energy.", "The hull is built from a list of measured and predicted phases of these elements, in the same method. Most of those were relaxed by a learned potential and then loosely by DFT, which in a few left the potential's cell as it was.", "In our tests the cohesive energies of 22 transition metals missed by 0.4 eV per atom on average, and a compound carries its elements' errors in proportion.", "A label such as F1 counts that element's sites, in the structure's order.", "The formation energy is relative to fcc Au, fcc Ir and F₂ molecules.", "Our list of phases has no other structure of this formula, so none was compared.", "Without a U, the gap in r²SCAN+rVV10 of a compound with moments on an open d shell can be several times too narrow.", "The magnetic orders were compared without spin–orbit coupling, which is strong on Ir, and can change which is lowest.", "r²SCAN+rVV10 can choose the wrong magnetic order, or give one to a crystal that really has none."], "structure": {"cell": {"a": 5.016, "b": 4.876, "c": 5.435, "alpha": 105.66, "beta": 93.11, "gamma": 119.18}, "sites": [["Au", "1a", 0, 0, 0], ["Ir", "1f", 0.5, 0, 0.5], ["F", "2i", 0.129, 0.6041, 0.2828], ["F", "2i", 0.2556, 0.1403, 0.6984], ["F", "2i", 0.4493, 0.2007, 0.2459]], "relaxed_in": "r²SCAN+rVV10", "before_relaxation": {"source": "a calculated one from the Alexandria database", "space_group": "P-1", "cell": {"a": 5.252, "b": 5.26, "c": 5.887, "alpha": 115.97, "beta": 90.53, "gamma": 119.89}, "sites": [["Au", "1a", 0, 0, 0], ["Ir", "1f", 0.5, 0, 0.5], ["F", "2i", 0.116, 0.5624, 0.2767], ["F", "2i", 0.2859, 0.1675, 0.7235], ["F", "2i", 0.441, 0.1592, 0.2738]]}}, "values": {"formation_energy_eV_per_atom": -1.4, "energy_above_hull_meV_per_atom": 41, "cohesive_energy_eV_per_atom": 3.49, "band_gap_eV": 0.46, "gap_is_direct": true, "least_direct_gap_eV": 0.46, "density_g_per_cm3": 7.67, "volume_Å3_per_atom": 13.62, "magnetic_order": "ferromagnetic", "kind_of_order_is_decided_in_this_method": true, "net_moment_μB_per_formula_unit": 2.0, "formation_energy_with_spin_orbit_eV_per_atom": -1.424, "band_gap_with_spin_orbit_eV": 0.52, "dimensions_of_bonding": 2, "is_polar": false, "nearest_neighbours_Å": {"Ir–F": 1.9, "Au–F": 2.15}, "neighbours": {"Au": "6 F (2 at 2.15, 2 at 2.19 and 2 at 2.65 Å) [AuF₄ square, angles 86 to 94°; 2 more F at 3.04 Å]", "Ir": "6 F (2 at 1.90, 2 at 1.92 and 2 at 1.97 Å) [IrF₆ octahedron, angles 85 to 95°]", "F1": "1 Ir at 1.90 Å and 1 Au at 2.65 Å (Ir–F–Au 134°)", "F2": "1 Ir at 1.92 Å and 1 Au at 2.19 Å (Ir–F–Au 135°)", "F3": "1 Ir at 1.97 Å and 1 Au at 2.15 Å (Ir–F–Au 122°)"}, "shortest_distances_of_other_pairs_Å": {"Au–Ir": 3.6}, "lowest_mixture_of_other_formulas": [{"formula": "IrF6", "space_group": "Pnma", "share_of_atoms": 0.875, "formation_energy_eV_per_atom": -1.646, "structure_is_from": "the Materials Project"}, {"formula": "Au", "share_of_atoms": 0.125}], "energy_above_that_mixture_meV_per_atom": 41}, "notes_on_the_results": {"notes": ["DFT reaches this structure both by itself and after a learned potential has taken the relaxation's first steps. No distortion of lower symmetry was looked for, except any that an order of spins or orbitals brings, so the crystal may be unstable against one.", "Through its 6 F, Au shares corners with 6 Ir. Through its 6 F, Ir shares corners with 6 Au.", "The strongest bonds, judged by their lengths, form layers, and the shortest contact between those is Au–F at 2.65 Å.", "The band gap is direct, at a point near k = (0.14, 0.12, 0.41). Both edges of the gap belong to the minority spin. The valence bands are as high at a point near k = (0.36, 0.12, 0.18), to within 0.01 eV. Here k is in the reciprocal axes of the conventional cell.", "Spin–orbit coupling changes the gap by at most a third, and on average narrows the direct gaps by under a third of the least one, so the bands are taken not to be inverted by it.", "The two runs' gaps are 0.52 eV with the coupling and 0.48 eV without it. The gap with the coupling is given as it stands, so its difference from the ground state's own gap includes the change of PAW data. The spins' common axis was held where it started, and another may be lower in energy.", "With spin–orbit coupling, Ir's spin density can point many ways within each atom, and r²SCAN has no unique form for that. The run with it takes the locally collinear form, which follows the spin's direction at each point. The gap and Ir's spin can depend strongly on that choice, and on the code. The projected form, which is our DFT code's default and takes only the spin along one axis, tends to give narrower gaps, and the multicollinear form wider ones. None is known to be the most accurate. We haven't tested this form's energies or densities of states against another code."]}, "run_times": {"relaxation_and_ground_state": ["The learned potential PET-MAD, first guess at the structure, which DFT may not use (8 atoms): 18 s on 4 vCPUs (AMD EPYC).", "Our DFT code, r²SCAN+rVV10 single point, 3 runs (8 atoms): from 11 s (180 k-points, light settings) to 20 s (100 k-points, spin-polarised) on 4 vCPUs (AMD EPYC), summing to 44 s.", "Our DFT code, r²SCAN+rVV10 single point, 23 runs (spin-polarised): from 4 s (8 atoms, 180 k-points, light settings) to 17 s (8 atoms, 288 k-points, light settings) on 16 vCPUs (AMD EPYC), summing to 4.2 min.", "Our DFT code, r²SCAN+rVV10 relaxation, 6 runs (spin-polarised): from 5 s (8 atoms, 100 k-points, 2 steps) to 68 s (16 atoms, 192 k-points, 11 steps) on 16 vCPUs (AMD EPYC), summing to 2.7 min.", "Our DFT code, r²SCAN+rVV10 single point, 2 runs (spin-polarised, light settings): 11 s (16 atoms, 90 k-points) and 16 s (8 atoms, 180 k-points) on 16 vCPUs (AMD EPYC).", "Our DFT code, r²SCAN+rVV10 single point with band energies, 3 runs (8 atoms, 384 k-points, spin-polarised): from 13 s (bands at 30 k-points) to 23 s (bands at 602 k-points) on 16 vCPUs (AMD EPYC), summing to 55 s.", "Our DFT code, r²SCAN+rVV10 single point with band energies (8 atoms, 120 k-points, bands at 23 k-points, spin-polarised): 56 s on 4 vCPUs (Intel Xeon).", "Our DFT code, r²SCAN+rVV10+SOC single point with band energies (8 atoms, 120 k-points, bands at 23 k-points, with a search for the band edges over many further k-points): 2.6 min on 4 vCPUs (Intel Xeon).", "Together these used 2.5 vCPU-hours."]}}